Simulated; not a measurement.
{"title": "The resistivity that dilute In adds to Au", "method": "Plane-wave PAW DFT in our DFT code, at 570 eV with a Fermi–Dirac smearing of 0.1 eV. In a small cell of 64 sites, r²SCAN relaxed each defect from one or more shaken starts with no symmetry, and the lowest end was searched for lower electronic and magnetic states in each functional but LAK, which is run without spin, and only where r²SCAN finds no moment. A moment that gains under 0.01 eV is dropped. That form, and up to two within 0.2 eV of it, were then relaxed with their symmetry held in a large cell of 216 sites at the crystal's own lattice, which chose between them. The resistivity is that of a lone defect in the infinite metal, to all orders in the large cell's self-consistent potential (on 4×4×4 k-points), and is averaged over its equivalent sites and orientations. One at.% is one defect for each 100 of the crystal's atoms. PBEsol, RPBE and LAK take the same structure, scaled to their own volume of the crystal. It's the cold, dilute limit, with no phonons, clusters or Kondo effect, and with no spin–orbit coupling unless that is named.", "our tests": "In our r²SCAN tests on about ten symmetric defects in six good metals, a denser mesh or a smearing of 0.04 eV changed the resistivity by at most 2%, and a cell of half the size by at most 4% (or 5% for one very weak scatterer). On 28 impurities' places, about twice as many fresh starts of the same kinds found nothing lower by more than about 0.01 eV, but other kinds of start often did. The functionals' spread is no bound on the error. Where H, B, C, N, O, F, P, S, Cl or Ar stands for a host atom, it was also searched from farther off that site. That found a lower form or pair at about one site in five, as their records say. Other guests had that search only in a few roomy hosts. About 600 of the searched sites also had a wider search in VASP, which led to a still lower form or pair at about 4% of them, so some of the rest probably have one too.", "lab check": "This method passed its lab check on elemental metals. The main method differed from the measured residual resistivities of 67 solutes and vacancies, in 12 elemental metals, by 30% on average, where our limit for passing is 35%. The 6 vacancies were off by a factor of 1.6 on average (5 too high), and the 12 solutes in cobalt by a factor of 1.6 on average (11 too low). The worst was a magnetic solute, too low by a factor of 4.9 in r²SCAN, but within a quarter in three other functionals. The main method differed from 6 less certain values, among them Ru's only two, by a factor of 2.3 on average. We found no measurement for Rh, Ir or a compound.", "host": {"formula": "Au", "structure": "fcc", "space group": "Fm-3m (225)", "a, b and c in r²SCAN, Å": [4.124, 4.124, 4.124]}, "defects": [{"defect": "In on the Au site", "the added resistivity in the dilute limit, in µΩ·cm per at.%, as a mean over directions": {"r²SCAN": 1.12, "PBEsol": 1.11, "RPBE": 1.15, "LAK": 1.19}, "the methods' range, as % of their mean": 7, "that resistivity from the small cell, in r²SCAN": {"relaxed": 1.13, "with the host's atoms left on their sites": 1.14, "relaxed, with spin–orbit coupling": 1.23}, "the relaxed defect, in r²SCAN": {"nearest atoms' distances from it, Å (and those of their sites in the perfect crystal)": ["12 Au at 2.93 (2.92)"], "largest move of a host atom, Å": 0.01, "swelling of the crystal at a fixed number of sites, Å³, from the stress": 3.1, "Bader charge, e": 0.98}, "search": {"starts": 1}}], "series": ["The resistivity of In in place of an atom in conductors for wiring", "The resistivity of foreign atoms on the Au site of Au"], "structures, in r²SCAN": {"crystal": {"primitive vectors, Å": [[0.0, 2.0622, 2.0622], [2.0622, 0.0, 2.0622], [2.0622, 2.0622, 0.0]], "atoms, Å": ["Au 0 0 0"], "supercell, in primitive vectors": [[6, 0, 0], [0, 6, 0], [0, 0, 6]]}, "In on the Au site": {"place in the crystal, Å": [0.0, 0.0, 0.0], "nearest atoms, from there": ["In 0 0 0", "Au 2.07 2.07 0", "Au -2.07 -2.07 0", "Au 2.07 0 2.07", "Au 0 -2.07 2.07", "Au -2.07 0 -2.07", "Au 0 2.07 -2.07", "Au 0 2.07 2.07", "Au -2.07 0 2.07", "Au -2.07 2.07 0", "Au 0 -2.07 -2.07", "Au 2.07 0 -2.07", "Au 2.07 -2.07 0", "Au 0 0 4.134", "Au 0 4.134 0", "Au -4.134 0 0", "Au 4.134 0 0", "Au 0 -4.134 0", "Au 0 0 -4.134"]}}, "run_times": ["r²SCAN relaxation of the perfect crystal in our DFT code (1 atoms): 6 s on 8 vCPUs (AMD EPYC).", "r²SCAN relaxations from several starts, without symmetry, in our DFT code (64 atoms): 396 s on 16 vCPUs (AMD EPYC).", "r²SCAN search for lower electronic states in our DFT code (64 atoms): 737 s on 16 vCPUs (Intel Xeon 6975P-C).", "PBEsol stresses of the perfect crystal, for its volume, in our DFT code (1 atoms): 8 s on 8 vCPUs (AMD EPYC).", "PBEsol search for lower electronic states in our DFT code (64 atoms): 431 s on 16 vCPUs (Intel Xeon 6975P-C).", "RPBE stresses of the perfect crystal, for its volume, in our DFT code (1 atoms): 7 s on 8 vCPUs (AMD EPYC).", "RPBE search for lower electronic states in our DFT code (64 atoms): 273 s on 16 vCPUs (Intel Xeon Platinum 8488C).", "r²SCAN relaxation in our DFT code (216 atoms): 224 s on 16 vCPUs (AMD EPYC 9755).", "r²SCAN residual resistivity in our DFT code, in which at least one calculation stopped for want of memory: 749 s on 16 vCPUs (Intel Xeon 6975P-C).", "r²SCAN residual resistivity in our DFT code (216 atoms): 32 s on one H100.", "PBEsol residual resistivity in our DFT code (216 atoms): 266 s on 16 vCPUs (AMD EPYC 9R45).", "RPBE residual resistivity in our DFT code, in which at least one calculation stopped for want of memory: 498 s on 16 vCPUs (AMD EPYC 9755).", "RPBE residual resistivity in our DFT code (216 atoms): 24 s on one H100.", "LAK stresses of the perfect crystal, for its volume, in our DFT code (1 atoms): 8 s on 8 vCPUs (AMD EPYC).", "LAK residual resistivity in our DFT code, in which at least one calculation stopped for want of memory: 347 s on 16 vCPUs (Intel Xeon 6975P-C).", "LAK residual resistivity in our DFT code (216 atoms): 32 s on one H100.", "r²SCAN residual resistivity in our DFT code, 2 runs (64 atoms): 60 to 65 s each on 16 vCPUs (Intel Xeon 6975P-C).", "r²SCAN+SOC residual resistivity in our DFT code (64 atoms): 423 s on 16 vCPUs (Intel Xeon 6975P-C).", "r²SCAN single point on the perfect supercell in our DFT code, 2 runs (64 to 216 atoms): 9 to 58 s each on 16 vCPUs (AMD EPYC).", "PBEsol single point on the perfect supercell in our DFT code (216 atoms): 45 s on 16 vCPUs (AMD EPYC).", "RPBE single point on the perfect supercell in our DFT code (216 atoms): 45 s on 16 vCPUs (AMD EPYC).", "r²SCAN stresses of the perfect crystal, for its volume, in our DFT code (1 atoms): 6 s on 8 vCPUs (AMD EPYC)."]}